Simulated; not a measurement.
{"formula": "BaScBSe4", "space_group": "P2_1/m", "property": "spin–orbit splittings at the band edges", "method": {"name": "r²SCAN with spin–orbit coupling", "program": "dft", "known_error": "In our tests on 11 semiconductors with no atom heavier than tellurium, r²SCAN's split-off energies were typically 5% under the measured ones (in Carrier and Wei, arXiv:cond-mat/0403409), while its gaps are usually too narrow, and its spin splittings have had only one test against measurement (Sakano et al., arXiv:1205.3005)."}, "notes": ["The bands, and so the gap, were made self-consistent with spin–orbit coupling, with no atom moved.", "The crystal has an inversion, which with time reversal keeps every level twofold, so no band's spins are split.", "Coordinates of k are in the reciprocal axes of the conventional cell.", "The remaining notes are on the crystal's structure and ground state.", "The gap in r²SCAN is typically 20 to 30% too narrow, by our tests."], "values": {"r²SCAN_gap_without_the_coupling_eV": 1.33, "r²SCAN_gap_with_the_coupling_eV": 1.31, "valence_top_at": "Γ", "conduction_bottom_at": "near k = (0.41, 0, −0.06)", "valence_spin_splitting_meV": 0, "valence_spin_splitting_coefficient_α_eV_Å": 0, "conduction_spin_splitting_meV": 0, "conduction_spin_splitting_coefficient_α_eV_Å": 0}, "structure": {"cell": {"a": 6.288, "b": 6.702, "c": 8.496, "beta": 108.19}, "sites": [["Ba", "2e", 0.2374, 0.25, 0.4339], ["Sc", "2e", 0.2676, 0.25, 0.9458], ["B", "2e", 0.7139, 0.25, 0.8271], ["Se", "2e", 0.9008, 0.25, 0.6615], ["Se", "2e", 0.9251, 0.25, 0.0651], ["Se", "4f", 0.4979, 0.506, 0.2108]], "relaxed_in": "r²SCAN", "starting_structure": "a calculated one from the Alexandria database"}, "ground_state": {"method": "r²SCAN", "program": "dft", "energy_above_hull_meV_per_atom": 85, "magnetic_order": "none"}, "notes_on_the_results": {"notes": ["Without the coupling, neither edge is a threefold level that lies clear of the other bands, so no split-off energy is given."]}, "run_times": {"this_property": ["r²SCAN+SOC single point with band energies (14 atoms, 30 k-points, with a search for the band edges over many further k-points): 20 s on 16 vCPUs (AMD EPYC)."]}}